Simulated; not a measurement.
{"formula": "CaSn2S5", "space_group": "Pmmn", "property": "one free layer's structure and bands, and the energy to peel it off the crystal", "method": {"name": "r²SCAN+rVV10, with HSE06 for the gap that is marked so", "program": "dft", "known_error": "In our tests its exfoliation energies lay within the wide scatter of measurements for three crystals and 35% under the one measurement for a fourth, the gaps of 11 monolayers were on average a fifth narrower than tunnelling spectra give on a substrate (which itself narrows them), and the ionisation energies of three dichalcogenides were within 0.15 eV of the usual values on a substrate, so that with the narrow gaps their affinities came out 0.4 to 0.6 eV too large, while wide-gap BN's ionisation energy was 1.5 eV too small. Those tests were all without HSE06."}, "notes": ["The layer's other figures leave out spin–orbit coupling.", "The layer was relaxed with about 14 Å of vacuum between its images, keeping its symmetry, and wasn't tested for distortions or unstable vibrations. Its cell is converged to about 0.3% by its stress, with any steps made between relaxations in fixed cells.", "The space group and the ground state are the bulk crystal's, as are the sizes of the errors in the later notes, though their warnings about the method hold for the layer too.", "The remaining notes are on the crystal's structure and ground state.", "The gap in r²SCAN+rVV10 is typically 20 to 30% too narrow, by our tests."], "caution": "Some of these results are doubtful; see the notes after them.", "structure": {"free_layer": {"layer_group_in_its_standard_setting": "pm2m", "cell": {"a": 3.795, "b": 6.502, "gamma": 90.0}, "columns": ["element", "x", "y", "height_Å"], "atoms": [["Ca", 0.0, 0.0554, 0.0], ["Sn", 0.5, 0.5804, -2.161], ["Sn", 0.5, 0.5804, 2.161], ["S", 0.0, 0.4218, -3.26], ["S", 0.5, 0.9351, -1.92], ["S", 0.5, 0.3913, 0.0], ["S", 0.5, 0.9351, 1.92], ["S", 0.0, 0.4218, 3.26]], "relaxed_in": "r²SCAN+rVV10"}, "bulk_crystal": {"origin_choice": 2, "cell": {"a": 3.815, "b": 17.381, "c": 6.462}, "sites": [["Ca", "2a", 0.25, 0.25, 0.0327], ["Sn", "4e", 0.25, 0.6245, 0.4892], ["S", "2b", 0.25, 0.75, 0.303], ["S", "4e", 0.25, 0.066, 0.6835], ["S", "4e", 0.25, 0.6396, 0.8456]], "relaxed_in": "r²SCAN+rVV10", "starting_structure": "a calculated one from the Alexandria database"}}, "values": {"exfoliation_energy_meV_per_Å2": 15.3, "exfoliation_energy_meV_per_atom": 47, "layer_band_gap_eV": 1.74, "layer_gap_is_direct": true, "layer_valence_top_at": "Γ", "layer_conduction_bottom_at": "Γ", "layer_band_gap_hse06_eV": 2.38, "layer_band_gap_with_spin_orbit_eV": 1.75, "layer_ionisation_energy_eV": 6.55, "layer_electron_affinity_eV": 4.8, "layer_magnetic_order": "none", "layer_thickness_between_outermost_nuclei_Å": 6.52, "layer_strain_when_freed_percent": {"least": -0.5, "greatest": 0.6}, "layer_spacing_in_the_crystal_Å": 8.69, "shortest_contact_between_layers_Å": 3.54}, "ground_state": {"method": "r²SCAN+rVV10", "program": "dft", "energy_above_hull_meV_per_atom": 125, "magnetic_order": "none"}, "notes_on_the_results": {"notes": ["Where the edges lie is less sure than the gap, since other valleys may come close.", "In HSE06, by the DFT code, at the same positions and without spin–orbit coupling, the layer's gap is 2.38 eV, direct or nearly so. The crystal's gap in HSE06 is 2.20 eV.", "In the DFT code's r²SCAN+rVV10, the layer's gap is 1.75 eV with spin–orbit coupling and 1.74 eV without.", "The shortest contact between the crystal's layers is Sn–S, which may be partly a chemical bond, unlike those in the van der Waals crystals of our tests.", "The remaining notes are on the crystal's structure and ground state.", "Another structure of this formula, one from the Materials Project in space group Pbam, lies 48 meV per atom below the crystal."]}, "run_times": {"this_property": ["r²SCAN+rVV10 single point, 10 runs: from 10 s (8 atoms, 24 k-points, cell with vacuum) to 31 s (16 atoms, 48 k-points) on 4 vCPUs (AMD EPYC), summing to 3.6 min.", "r²SCAN+rVV10 single point (16 atoms, 48 k-points): 13 s on 16 vCPUs (AMD EPYC).", "r²SCAN+rVV10 relaxation in a fixed cell, 4 runs (8 atoms, 24 k-points, cell with vacuum): from 17 s (4 steps) to 27 s (6 steps) on 4 vCPUs (AMD EPYC), summing to 92 s.", "r²SCAN+rVV10 single point with band energies, 2 runs (8 atoms, bands at 53 k-points): 9 s (24 k-points, cell with vacuum) and 14 s (18 k-points) on 16 vCPUs (AMD EPYC).", "r²SCAN+rVV10 single point with band energies, 2 runs (8 atoms, bands at 8 k-points): 13 s (24 k-points, cell with vacuum) and 16 s (18 k-points) on 4 vCPUs (AMD EPYC).", "HSE06 single point with band energies (8 atoms, 18 k-points, bands at 2 k-points): 9 s on 16 vCPUs (AMD EPYC).", "HSE06 single point (16 atoms, 24 k-points): 23 s on 16 vCPUs (AMD EPYC).", "r²SCAN+rVV10+SOC single point with band energies (8 atoms, 18 k-points, bands at 11 k-points, cell with vacuum): 9 s on 16 vCPUs (AMD EPYC).", "Together these used 43 vCPU-minutes."]}}